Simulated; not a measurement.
{"formula": "CaPd9Sb2", "space_group": "P4/mmm", "property": "plasma frequency and Fermi velocity", "method": {"name": "r²SCAN", "program": "The DFT code and BoltzTraP2 26.3.1", "known_error": "In our tests on 28 metals, its plasma frequencies missed the measured ones by 13% in the median and were mostly too high, most of all in the magnets Fe and FeSn, at 1.7 and 2.6 times the measured."}, "notes": ["BoltzTraP2 interpolated the bands from 115 irreducible k-points. The sums over the Fermi surface are at 300 K, without spin–orbit coupling. The plasma frequency is Drude's, unscreened. All electrons are taken to have one mean free path λ, which isn't calculated. Correlations that make electrons heavier are left out."], "values": {"plasma_frequency_eV": 2.76, "rms_fermi_velocity_1e5_m_per_s": 4.15, "resistivity_times_mean_free_path_1e-16_ohm_m2": 29.2, "lowest_plasma_frequency_eV": 2.72, "highest_plasma_frequency_eV": 2.79, "resistivity_times_mean_free_path_along_best_axis_1e-16_ohm_m2": 28.7, "resistivity_times_mean_free_path_along_worst_axis_1e-16_ohm_m2": 30.0}, "structure": {"cell": {"a": 4.046, "c": 12.092}, "sites": [["Ca", "1a", 0, 0, 0], ["Pd", "1c", 0.5, 0.5, 0], ["Pd", "2e", 0, 0.5, 0.5], ["Pd", "2h", 0.5, 0.5, 0.3399], ["Pd", "4i", 0, 0.5, 0.1755], ["Sb", "2g", 0, 0, 0.3298]], "relaxed_in": "r²SCAN", "starting_structure": "a calculated one from the Alexandria database"}, "ground_state": {"method": "r²SCAN", "program": "dft", "energy_above_hull_meV_per_atom": 39, "magnetic_order": "none"}, "notes_on_the_results": {"notes": ["The plasma frequency is 2.79 eV in the ab plane and 2.72 along c, with a root mean square of 2.76. On their own k-mesh, these sums have 0.28 states per eV and atom at the Fermi level.", "The resistivity times λ is 28.7 × 10⁻¹⁶ Ω m² in the ab plane and 30.0 along c, with a harmonic mean of 29.2."]}, "run_times": {"this_property": ["r²SCAN single point with band energies (12 atoms, 256 k-points, bands at 50 k-points): 24 s on 4 vCPUs (AMD EPYC).", "r²SCAN single point with band energies, 2 runs (12 atoms, 256 k-points): 12 s (bands at 115 k-points) and 52 s (bands at 320 k-points) on 16 vCPUs.", "BoltzTraP2, band interpolation and Boltzmann transport, 2 runs (12 atoms, 9 bands): 4 s (115 irreducible k-points) and 5 s (50 irreducible k-points) on 4 vCPUs (AMD EPYC).", "Together these used 19 vCPU-minutes."]}}